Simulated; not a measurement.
{"formula": "Co7Ge3", "space_group": "C2/m", "property": "Bader charges", "method": {"name": "r²SCAN, with Bader's analysis of the density", "program": "our DFT code", "known_error": "In our tests on over 100 crystals, our DFT code's and VASP's mean charges of an element differed by 0.01 e in the median, and by about 0.3 e at most, in perchlorates, where our DFT code's match a calculation with all the electrons."}, "notes": ["Sites are numbered by element in the order of the structure's list, and are given only where an element's atoms differ by 0.05 e or more.", "A Bader charge is not an oxidation state: in a salt it's usually smaller, and in an alloy it also counts how the atoms share the space.", "Our own script averages the atoms' charges, and gives any maximum of the density on a bond between two like atoms of a non-metal or metalloid to those atoms.", "Electrons between the atoms, as in an electride, count as an atom's unless the density has a maximum there.", "The remaining notes are on the crystal's structure and ground state.", "r²SCAN puts the magnetic metals Cr, Fe and Co too low in energy beside many of their compounds, so one that has been made can seem unstable, most of all where that element is among its competing phases.", "r²SCAN can give a metal moments that are too large, or that the real one lacks, and can choose the wrong order."], "caution": "The crystal's structure or ground state is in some doubt; see the notes after the results.", "structure": {"cell": {"a": 12.252, "b": 3.97, "c": 4.954, "beta": 107.05}, "sites": [["Co", "2a", 0, 0, 0], ["Co", "4i", 0.1991, 0, 0.7832], ["Co", "4i", 0.4014, 0, 0.1047], ["Co", "4i", 0.3972, 0, 0.6022], ["Ge", "2c", 0, 0, 0.5], ["Ge", "4i", 0.1994, 0, 0.268]], "relaxed_in": "r²SCAN", "starting_structure": "a calculated one from the Alexandria database"}, "values": {"mean_charges_e": {"Co": -0.01, "Ge": 0.02}, "charges_of_unlike_sites_e": {"Co1": -0.07, "Co2": -0.12, "Co3": 0.19, "Co4": -0.06}, "mean_basin_volumes_Å3": {"Co": 10.9, "Ge": 13.0}}, "ground_state": {"method": "r²SCAN", "program": "our DFT code", "energy_above_hull_meV_per_atom": 75, "magnetic_order": "ferromagnetic"}, "notes_on_the_results": {"notes": ["The remaining notes are on the crystal's structure and ground state.", "The crystal's relaxation moved far from the starting structure."]}, "run_times": {"this_property": ["Our DFT code, r²SCAN single point with Bader charges (10 atoms, 800 k-points, spin-polarised): 91 s on 16 vCPUs (AMD EPYC)."]}}